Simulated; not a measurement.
{"formula": "RuSi0.375Ge0.625", "space_group": "P2_13", "property": "random alloy", "of": {"alloy": "RuSi1-xGex", "x": 0.625}, "method": {"name": "r²SCAN on a special quasirandom cell of 128 atoms, at 0 K and without the entropy of mixing; the gap is HSE06's without spin–orbit coupling, self-consistent on one k-point, plus what a dense mesh adds in the end members, and with degenerate band edges averaged", "program": "The DFT code, and icet 4.0 for the arrangement", "known_error": "In our tests on 13 compounds of Ru, Rh or Os without moments, to which it gave under 2.3 eV, HSE06's gap was always wider than the measured one, by 0.35 eV on average; in 15 alloys, mostly of tetrahedral semiconductors, its bowing was 0.2 eV off on average."}, "notes": ["A point with no name holds a band edge of an end member, and in the alloy may lie on a valley's slope.", "The formation energy is relative to hcp Ru, diamond Si and diamond Ge.", "Coordinates of k are in the reciprocal axes of the conventional cell."], "structure": {"cell": {"a": 4.8}, "sites": [["Ru", "4a", 0.1222, 0.1222, 0.1222], [{"Si": 0.375, "Ge": 0.625}, "4a", 0.4135, 0.4135, 0.4135]], "relaxed_in": "r²SCAN", "starting_structure": "one between the relaxed RuSi and RuGe, both begun in the structure of RuSi, which is a calculated one from the Materials Project"}, "values": {"band_gap_eV": 0.64, "band_gap_with_spin_orbit_eV": null, "gap_type": "indirect", "valence_top_at": "near k = (0.25, 0, 0)", "conduction_bottom_at": "near k = (0.35, 0, 0.09)", "least_direct_gap_eV": 0.76, "gaps_to_the_conduction_edge_at_other_points_eV": {"near k = (0.3, 0.22, 0)": 0.66, "near k = (0.33, 0.1, 0)": 0.66}, "bowing_at_this_x_eV": 0.13, "end_members_gaps_in_this_structure_eV": {"RuSi": 0.75, "RuGe": 0.62}, "mixing_energy_meV_per_atom": 10.9, "interaction_parameter_eV_per_shared_site": 0.093, "formation_energy_eV_per_atom": -0.402, "density_g_per_cm3": 9.43, "volume_Å3_per_atom": 13.82, "volume_above_vegards_law_percent": 0.1}, "ground_state": {"method": "r²SCAN", "program": "dft", "energy_above_hull_meV_per_atom": 16}, "notes_on_the_results": {"notes": ["The gap with spin–orbit coupling has no value, since an end member's gap in r²SCAN is too narrow for the coupling's change to be told. Taken as it stands, the coupling's change of −0.08 eV would give 0.56 eV.", "Among measured and predicted phases the hull is of Ru2Ge3 (Pbcn), RuSi (P2_13) and Ru, and lies 5 meV per atom below the end members in this structure, from which the mixing energy is taken.", "The structure is the supercell's average, in RuSi's symmetry, and the atoms lie up to 0.08 Å from its sites. A learned potential took the relaxation's first steps, and DFT finished it."]}, "run_times": {"this_property": ["r²SCAN single point, 10 runs (8 atoms): from 2 s (108 k-points, light settings) to 13 s (432 k-points) on 4 vCPUs (AMD EPYC), summing to 69 s.", "r²SCAN relaxation, 2 runs (8 atoms, 250 k-points): 4 s (4 steps) and 15 s (5 steps) on 4 vCPUs (AMD EPYC).", "r²SCAN relaxation (128 atoms, 2×2×2 k-mesh, 4 steps): 4.0 min on 16 vCPUs (AMD EPYC).", "r²SCAN single point with band energies, 9 runs (8 atoms): from 4 s (250 k-points, bands at 42 k-points) to 16 s (250 k-points, bands at 71 k-points) on 4 vCPUs (AMD EPYC), summing to 75 s.", "r²SCAN single point with band energies (128 atoms, 1 k-point, bands at 33 k-points): 6.4 min on 16 vCPUs (AMD EPYC).", "The learned potential PET-MAD, first guess at the structure, which DFT may not use (8 atoms): 10 s on 4 vCPUs (AMD EPYC).", "The learned potential PET-MAD, relaxations of the shaken end members, with the choice of their supercell (128 atoms): 65 s on 4 vCPUs (AMD EPYC).", "HSE06 single point with band energies, 4 runs (8 atoms, bands at 4 k-points): from 19 s (16 k-points) to 47 s (128 k-points) on 16 vCPUs (AMD EPYC), summing to 1.9 min.", "icet and the learned potential PET-MAD, search for a special quasirandom structure, and its relaxation to start DFT from (128 atoms): 64 s on 4 vCPUs (AMD EPYC).", "r²SCAN+SOC single point with band energies, 2 runs (8 atoms, 16 k-points, bands at 4 k-points): 15 to 22 s each on 4 vCPUs (AMD EPYC).", "HSE06 single point with unfolded bands (128 atoms, 1 k-point, bands at 4 k-points): 64 min on 32 vCPUs (AMD EPYC).", "Together these used 38 vCPU-hours.", "Its runs, timed or not, include those on its pure end members."]}}